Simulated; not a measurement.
{"about": "The threshold displacement energy is the least kinetic energy that one atom of a crystal has to be given for a defect to be left behind. It decides which ions and electrons damage the crystal in plasma etching, ion implantation and electron microscopy, and it depends strongly on the direction of the kick.", "case": "Sb, bonded to 4 Ga, in GaSb (zinc blende structure), kicked in one direction (about 3° off [1 1 1], 68° from pointing at a bonded neighbour)", "series": ["Displacing Sb, bonded to 4 Ga, in GaSb (zinc blende structure), as the kick's direction (indexed in cubic axes) changes", "Displacing an atom X, bonded to 4 A, in crystals AX of the zinc blende structure, with the kick's direction fixed (about 3° off [1 1 1], 68° from pointing at a bonded neighbour), as the crystal changes"], "method": "Born–Oppenheimer molecular dynamics in r²SCAN, in VASP (plane waves to 300 eV, the PAW files Ga, Sb, one mean-value k-point, no spin, and Gaussian smearing of 0.1 eV), in a cell of 144 atoms at the lattice constants of r²SCAN. One atom of the relaxed crystal is given the kick, and our own velocity Verlet integrator moves the atoms on VASP's forces. Friction on the half of the atoms that lie farthest from the kick stands in for the rest of the crystal. A trajectory ends once every atom is back on a site of its own element, though not necessarily its first one, or once the damage has stopped changing. What is left is then relaxed, and counts as damage if an atom is still out of place and the cell lies over 0.5 eV above the perfect one. The kick is raised in strides of 20%, or more while no atom gets far, and the first stride that leaves damage is halved. Where an atom first went over 1.8 bonds and came back, at under two thirds of the threshold, the kicks 9.5% on either side are tried too.", "limits": "The nuclei are classical and start at rest, with no thermal or zero-point motion, which would blur the threshold. The electrons stay in their lowest state without spin, so excited states and doping play no part. The cell as a whole is neutral, though a vacancy and an interstitial in it can take opposite charges. Damage counts as lasting if it's still there at the end, however small the barrier to its healing, so much of it may not survive at room temperature. A stronger kick doesn't always leave more damage, and a narrow window of damage can be missed between the kicks that were tried, or below them.", "tests_of_the_method": "The cell's size, the friction and the rules for ending a trajectory were tested without DFT, on 180 thresholds in eight classical models of Si, diamond, SiC, GaN, CdTe, quartz and MgO, against longer runs in cells of about 4,000 atoms with no friction, and with the damage relaxed in both. Of the thresholds for any damage, 60% were the same and 86% within 20%, but 8% differed by over a factor of 1.5, and those for a vacancy and an interstitial did about as well. In the same models a search in steps of 9.5% found a lower window of damage in a tenth of the cases, a median 30% lower. The PAW files' errors at short range are from two free atoms' energy in r²SCAN, in VASP at 400 eV, less that with all electrons, in PySCF. Of 24 relaxed vacancy–interstitial pairs that were drawn at random (in Al2O3, AlN, GaAs, Ge, MgO, Si3N4, SiC, SiGe, SiO2), and run for 0.5 ps at about 250 K, 24 lasted. ", "lab_check": "In tetrahedral semiconductors this method passed its check against measurements. It sets r²SCAN's least threshold for a vacancy and an interstitial, over 10 to 16 directions, against one study's least threshold for each atom, as measured by irradiation with electrons: Si in Si, 10.4 against 12.9 eV (−19%, Loferski and Rappaport, Phys. Rev. 111, 432 (1958)); Ge in Ge, 9.52 against 14.5 eV (−34%, Loferski and Rappaport, Phys. Rev. 111, 432 (1958)); C in diamond, 31.1 against 35 eV (−11%, Phys. Rev. B 14, 3690 (1976)); C in SiC (3C), 18 against 21 eV (−14%, Limoge, C. R. Physique 9, 370 (2008)); As in GaAs, 10.4 against 10 eV (+4%, Barry et al., IEEE Trans. Nucl. Sci. 37, 1726 (1990)); P in InP, 10.4 against 8 eV (+30%, Massarani and Bourgoin, Phys. Rev. B 34, 2470 (1986)); Ga in GaN, 23.7 against 19 eV (+25%, IEEE Trans. Nucl. Sci. (2002)). The median error is 19%, against a pass mark of 25%. Of the 13 pairs whose measured values differ by a factor of 1.5 or more, 11 are in the right order, against a mark of 80%, and the error in their log ratios is 32% of those ratios' size, against a mark of 50%. Our rule for an empty site was changed after InP's first results had been seen. That is 7 of the 14 atoms that were planned, and the rest were left out for their cost and their little use in chips. Indium in InP wasn't among them, as its two measurements disagree (3 to 4 eV, and 6.7), but our 10.4 eV is at least 55% over both, and with 6.7 the pairs' order would just miss its mark. Our damage may be among any element and has to last only a picosecond or less, whereas a measurement is put down to one element, and sees only defects that last far longer.", "crystal_in_r²SCAN": {"name": "GaSb (zinc blende structure)", "axes_in_which_directions_are_indexed_Å": {"a": [6.133, 0.0, 0.0], "b": [0.0, 6.133, 0.0], "c": [0.0, 0.0, 6.133]}, "volume_per_atom_Å³": 28.84, "masses_Da": {"Ga": 69.72, "Sb": 121.76}, "shortest_distance_between_the_supercell's_images_Å": 17.9, "the_struck_atom's_bonds_Å": {"Ga": [2.66, 2.66, 2.66, 2.66]}, "the_struck_atom's_Bader_charge": -0.31, "mean_Bader_charges": {"Ga": 0.31, "Sb": -0.31}}, "direction": {"name": "about 3° off [1 1 1], 68° from pointing at a bonded neighbour", "unit_vector": [0.613, 0.577, 0.539], "atoms_near_its_line": [{"element": "Ga", "ahead_Å": 0.77, "aside_Å": 2.54}, {"element": "Ga", "ahead_Å": 0.88, "aside_Å": 2.5}, {"element": "Ga", "ahead_Å": 1.0, "aside_Å": 2.46}, {"element": "Sb", "ahead_Å": 3.53, "aside_Å": 2.51}, {"element": "Sb", "ahead_Å": 3.65, "aside_Å": 2.34}, {"element": "Ga", "ahead_Å": 4.42, "aside_Å": 2.51}, {"element": "Ga", "ahead_Å": 4.53, "aside_Å": 2.31}]}, "threshold_displacement_energy_in_r²SCAN": {"for_any_lasting_damage": {"eV": 11.4, "between_eV": [10.9, 11.9]}, "for_a_vacancy_and_an_interstitial": {"eV": 13.7, "between_eV": [13.1, 14.3]}, "about": "Each is the middle of the two kicks that it lies between. The second needs an empty site: one that is left over when as many sites as possible are each given an atom of their own, within 0.8 of their shortest bond, or 0.65 for an atom of another element that has a nearer site. The second is usually sought up to three times the first, or 153 eV. The first also counts switched bonds and swapped atoms, if they cost over 0.5 eV. Either counts damage among any of the crystal's elements, and not only the struck one."}, "kicks_tried_in_r²SCAN": [{"kick_eV": 6.91, "outcome": "no damage: the crystal healed", "farthest_move_of_the_struck_atom_Å": 2.47, "most_kinetic_energy_of_another_atom_eV": 0.7, "fs": 355, "steps": 59, "drift_in_energy_as_percent_of_the_kick": 0.4}, {"kick_eV": 8.29, "outcome": "no damage: the crystal healed", "farthest_move_of_the_struck_atom_Å": 2.75, "most_kinetic_energy_of_another_atom_eV": 1.4, "fs": 387, "steps": 66, "drift_in_energy_as_percent_of_the_kick": 0.2}, {"kick_eV": 9.95, "outcome": "no damage: the crystal healed", "farthest_move_of_the_struck_atom_Å": 3.14, "most_kinetic_energy_of_another_atom_eV": 2.3, "fs": 456, "steps": 82, "drift_in_energy_as_percent_of_the_kick": 0.1}, {"kick_eV": 10.9, "outcome": "no damage: the crystal healed", "farthest_move_of_the_struck_atom_Å": 3.57, "most_kinetic_energy_of_another_atom_eV": 2.3, "fs": 519, "steps": 93, "drift_in_energy_as_percent_of_the_kick": 0.0}, {"kick_eV": 11.9, "outcome": "damage with no empty site (atoms between sites or sharing one: 1 Sb; atoms on another element's site: 1 Ga)", "farthest_move_of_the_struck_atom_Å": 5.79, "most_kinetic_energy_of_another_atom_eV": 0.8, "fs": 1233, "steps": 181, "drift_in_energy_as_percent_of_the_kick": -0.1}, {"kick_eV": 13.1, "outcome": "damage with no empty site (atoms on another element's site: 1 Ga and 1 Sb)", "farthest_move_of_the_struck_atom_Å": 5.83, "most_kinetic_energy_of_another_atom_eV": 0.7, "fs": 1234, "steps": 184, "drift_in_energy_as_percent_of_the_kick": -0.2}, {"kick_eV": 14.3, "outcome": "damage (empty sites: 1 Ga; atoms between sites or sharing one: 1 Sb; atoms on another element's site: 1 Ga)", "farthest_move_of_the_struck_atom_Å": 5.84, "most_kinetic_energy_of_another_atom_eV": 0.7, "fs": 1224, "steps": 187, "drift_in_energy_as_percent_of_the_kick": -0.2}], "course_of_the_weakest_damaging_kick_in_r²SCAN": {"kick_eV": 11.9, "columns": ["fs", "the struck atom's distance from its site, Å", "its kinetic energy, eV", "the cell's potential energy, eV"], "rows": [[7.8, 0.34, 11.49, 0.41], [10.44, 0.45, 11.24, 0.66], [15.8, 0.67, 10.67, 1.21], [24.12, 1.01, 9.87, 1.95], [35.7, 1.45, 8.95, 2.8], [51.2, 2.01, 7.16, 4.53], [78.29, 2.78, 3.23, 7.93], [115.92, 3.41, 1.15, 8.64], [175.92, 4.09, 0.57, 9.62], [258.42, 4.65, 0.2, 9.75], [385.92, 5.54, 0.33, 8.51], [573.42, 5.55, 0.08, 7.72], [865.92, 5.2, 0.01, 7.97]], "highest_potential_energy": {"eV": 10.31, "as_percent_of_the_kick": 87, "fs": 220.9, "the_struck_atom's_distance_from_its_site_Å": 4.44}, "most_kinetic_energy_of_another_atom": {"element": "Ga", "eV": 0.75, "fs": 798.4}, "closest_approaches_Å": {"Ga–Ga": 2.25, "Ga–Sb": 2.42, "Sb–Sb": 2.72}, "error_of_the_PAW_files_for_two_free_atoms_that_close_as_percent_of_the_kick": "No two atoms came within the range that was tested."}, "what_it_leaves_in_r²SCAN": {"kick_eV": 11.9, "the_struck_atom_ends": "on another site of its own element, 4.5 Å from its start", "empty_sites": [], "atoms_out_of_place": 2, "those_atoms": [{"atom": "another Ga (number 14)", "moved_Å": 3.05, "nearest_site": "Sb", "from_that_site_Å": 0.39, "neighbours_Å": [["Ga", 2.42], ["Ga", 2.43], ["Ga", 2.43]]}, {"atom": "another Sb (number 79)", "moved_Å": 2.56, "nearest_site": "Ga", "from_that_site_Å": 1.4, "neighbours_Å": [["Sb", 2.81], ["Sb", 2.82], ["Sb", 2.82]]}], "atoms_that_took_a_like_atom's_site": 1, "stored_as_percent_of_the_kick": 25}, "energies_by_method": {"about": "Single points in VASP, without spin, on the r²SCAN structures from the kick of 11.9 eV, each less the perfect cell's energy in the same method. They show how far the methods agree on the energies behind the threshold, and aren't thresholds themselves.", "potential_energy_of_its_highest_frame": {"r²SCAN": {"eV": 10.31}, "PBEsol": {"eV": 8.58, "percent_over_r²SCAN": -16.8}, "RPBE": {"eV": 8.58, "percent_over_r²SCAN": -16.8}, "HSE06": {"eV": 11.04, "percent_over_r²SCAN": 7.1}, "with_other_settings": {"r²SCAN on four k-points": {"eV": 10.26, "percent_over_r²SCAN": -0.5}}, "the_methods_agree_on_its_sign": true}, "spin": "In r²SCAN, a start from parallel moments on the atoms around the damage finds no lower state with spin."}, "projectiles_from_r²SCAN's_threshold_for_any_damage": {"about": "The least energy with which each could hand a free atom of this element 11.4 eV, in one head-on collision. These aren't a real ion's thresholds: it loses energy on its way in and pushes on several atoms at once, but in a compound can hand on more by way of another element's atom.", "ions_eV": {"H": 350.0, "He": 92.5, "B": 38.1, "F": 24.4, "Ar": 15.3, "As": 12.1, "Xe": 11.4}, "electron_keV": 442.0}, "doubts": ["Some of these results are doubtful; see the notes after them."], "structures": {"about": "Lengths are in Å, positions are Cartesian, and atoms are counted from 0.", "primitive_cell": {"symbols": ["Ga", "Sb"], "cell": [[0.0, 3.0667, 3.0667], [3.0667, 0.0, 3.0667], [3.0667, 3.0667, 0.0]], "positions": [[3.0667, 0.0, 3.0667], [1.5333, 1.5333, 1.5333]]}, "struck_atom_of_the_primitive_cell": 1, "supercell_in_primitive_vectors": [[-5, 2, 2], [-2, 5, -1], [2, 1, -5]], "struck_atom_of_the_supercell": {"number": 1, "starts_at": [16.867, -10.733, -1.533]}, "supercell_after_the_kick_of_11.9_eV": {"symbols": ["Ga", "Sb", "Ga", "Sb", "Ga", "Sb", "Ga", "Sb", "Ga", "Sb", "Ga", "Sb", "Ga", "Sb", "Ga", "Sb", "Ga", "Sb", "Ga", "Sb", "Ga", "Sb", "Ga", "Sb", "Ga", "Sb", "Ga", "Sb", "Ga", "Sb", "Ga", "Sb", "Ga", "Sb", "Ga", "Sb", "Ga", "Sb", "Ga", "Sb", "Ga", "Sb", "Ga", "Sb", "Ga", "Sb", "Ga", "Sb", "Ga", "Sb", "Ga", "Sb", "Ga", "Sb", "Ga", "Sb", "Ga", "Sb", "Ga", "Sb", "Ga", "Sb", "Ga", "Sb", "Ga", "Sb", "Ga", "Sb", "Ga", "Sb", "Ga", "Sb", "Ga", "Sb", "Ga", "Sb", "Ga", "Sb", "Ga", "Sb", "Ga", "Sb", "Ga", "Sb", "Ga", "Sb", "Ga", "Sb", "Ga", "Sb", "Ga", "Sb", "Ga", "Sb", "Ga", "Sb", "Ga", "Sb", "Ga", "Sb", "Ga", "Sb", "Ga", "Sb", "Ga", "Sb", "Ga", "Sb", "Ga", "Sb", "Ga", "Sb", "Ga", "Sb", "Ga", "Sb", "Ga", "Sb", "Ga", "Sb", "Ga", "Sb", "Ga", "Sb", "Ga", "Sb", "Ga", "Sb", "Ga", "Sb", "Ga", "Sb", "Ga", "Sb", "Ga", "Sb", "Ga", "Sb", "Ga", "Sb", "Ga", "Sb", "Ga", "Sb"], "cell": [[12.2667, -9.2, -9.2], [12.2667, -9.2, 9.2], [-12.2667, -9.2, 9.2]], "positions": [[18.3, -12.16, -0.04], [17.09, -7.58, 1.62], [18.4, -15.35, 3.06], [16.91, -13.82, 1.51], [18.4, -18.4, 6.14], [16.87, -16.88, 4.6], [21.44, -15.33, 6.12], [19.93, -13.8, 4.59], [18.41, -21.46, 9.2], [16.87, -19.92, 7.69], [12.21, -9.28, -3.17], [10.71, -7.65, -4.62], [12.22, -12.35, -0.08], [10.71, -10.73, -1.53], [17.09, -10.96, -1.76], [13.7, -7.57, -1.77], [12.27, -15.34, 3.06], [10.72, -13.81, 1.54], [15.41, -12.36, 3.11], [13.71, -10.95, 1.63], [12.26, -18.41, 6.13], [10.74, -16.87, 4.59], [15.34, -15.35, 6.14], [13.79, -13.82, 4.62], [18.4, -12.28, 6.14], [16.87, -10.74, 4.61], [12.26, -21.47, 9.19], [10.72, -19.94, 7.66], [15.33, -18.38, 9.21], [13.79, -16.87, 7.67], [18.4, -15.33, 9.21], [16.87, -13.81, 7.67], [12.27, -24.54, 12.26], [10.74, -23.0, 10.73], [9.19, -9.19, 0.01], [7.66, -7.66, -1.53], [6.14, -15.34, 3.05], [4.61, -13.79, 1.53], [9.18, -12.26, 3.07], [7.66, -10.72, 1.54], [12.22, -9.28, 3.12], [10.77, -7.69, 1.53], [6.03, -18.43, 6.24], [4.64, -16.89, 4.57], [9.22, -15.32, 6.12], [7.66, -13.81, 4.59], [12.27, -12.27, 6.16], [10.68, -10.76, 4.67], [15.33, -9.19, 6.14], [13.82, -7.69, 4.57], [9.2, -18.39, 9.19], [7.69, -16.87, 7.62], [12.27, -15.34, 9.21], [10.73, -13.8, 7.68], [15.34, -12.27, 9.21], [13.81, -10.73, 7.68], [9.22, -21.47, 12.27], [7.7, -19.97, 10.71], [12.27, -18.4, 12.26], [10.73, -16.87, 10.73], [3.07, -12.25, 3.04], [1.53, -10.73, 1.52], [6.13, -9.19, 3.07], [4.6, -7.66, 1.54], [9.22, -6.15, 3.06], [7.67, -4.6, 1.55], [3.15, -15.29, 6.03], [1.53, -13.77, 4.58], [6.13, -12.26, 6.12], [4.6, -10.73, 4.59], [9.17, -9.19, 6.16], [7.66, -7.65, 4.61], [6.23, -15.28, 9.12], [4.6, -13.79, 7.67], [9.2, -12.25, 9.2], [7.64, -10.73, 7.68], [12.27, -9.19, 9.19], [10.73, -7.66, 7.66], [6.23, -18.48, 12.31], [2.26, -17.58, 10.0], [9.21, -15.34, 12.27], [7.68, -13.78, 10.75], [12.26, -12.27, 12.25], [10.73, -10.73, 10.72], [9.21, -18.4, 15.35], [7.68, -16.86, 13.82], [3.08, -6.12, 3.08], [1.54, -4.6, 1.53], [6.14, -3.07, 3.1], [4.61, -1.55, 1.54], [0.0, -12.25, 6.13], [-1.53, -10.73, 4.6], [3.07, -9.2, 6.13], [1.53, -7.67, 4.59], [6.13, -6.1, 6.13], [4.57, -4.57, 4.63], [-0.05, -15.29, 9.13], [-1.59, -13.75, 7.64], [3.06, -12.26, 9.21], [1.53, -10.73, 7.67], [6.11, -9.19, 9.2], [4.6, -7.65, 7.66], [9.2, -6.12, 9.19], [7.64, -4.57, 7.7], [3.13, -15.29, 12.3], [1.54, -13.83, 10.72], [6.13, -12.25, 12.27], [4.59, -10.73, 10.73], [9.19, -9.2, 12.25], [7.67, -7.67, 10.72], [6.13, -15.32, 15.35], [4.61, -13.74, 13.85], [9.19, -12.28, 15.33], [7.67, -10.73, 13.8], [6.12, -18.4, 18.41], [4.6, -16.86, 16.87], [3.07, -0.01, 3.06], [1.54, 1.53, 1.53], [0.0, -6.15, 6.12], [-1.53, -4.6, 4.59], [3.1, -2.97, 6.23], [1.55, -1.57, 4.58], [-3.1, -12.24, 9.21], [-4.62, -10.72, 7.67], [0.0, -9.2, 9.2], [-1.53, -7.67, 7.67], [3.06, -6.13, 9.2], [1.55, -4.62, 7.62], [0.0, -12.29, 12.26], [-1.53, -10.74, 10.73], [3.06, -9.2, 12.27], [1.54, -7.67, 10.73], [0.01, -15.34, 15.31], [-1.54, -13.8, 13.8], [3.06, -12.24, 15.37], [1.53, -10.74, 13.79], [3.06, -15.32, 18.4], [1.53, -13.81, 16.86], [-3.07, -6.15, 9.2], [-4.6, -4.6, 7.68], [-3.07, -9.22, 12.28], [-4.59, -7.69, 10.73], [-3.09, -12.27, 15.33], [-4.63, -10.71, 13.84]]}}, "notes_on_the_results": {"doubts": ["At 11.9 eV a site of Ga is filled only by an atom of Sb that is 0.53 bonds from it, and could also be called empty, so the threshold for a vacancy may rest on our rule for an empty site."]}, "run_times": ["r²SCAN relaxation of the crystal's own cell in VASP (2 atoms): 38 s on 16 vCPUs (AMD EPYC).", "r²SCAN relaxation in VASP (144 atoms): 487 s on 32 vCPUs (AMD EPYC).", "a leg of a r²SCAN trajectory in VASP, 11 runs (144 atoms): 533 to 3,926 s each on 32 vCPUs (AMD EPYC, Intel Xeon).", "r²SCAN relaxation after a trajectory, in VASP, 5 runs (144 atoms): 220 to 5,234 s each on 32 vCPUs (AMD EPYC, Intel Xeon).", "single points in VASP (r²SCAN, PBEsol, RPBE), 3 runs (144 atoms): 166 to 201 s each on 32 vCPUs (AMD EPYC).", "single point in VASP (r²SCAN), 4 runs (144 atoms): 308 to 449 s each on 32 vCPUs (AMD EPYC).", "single points in VASP (r²SCAN, HSE06), 3 runs (144 atoms): 1,754 to 2,087 s each on 32 vCPUs (AMD EPYC, Intel Xeon).", "r²SCAN single point in VASP, with Bader's charges by critic2 (144 atoms): 167 s on 32 vCPUs (Intel Xeon)."]}